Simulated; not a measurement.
{"formula": "AuInSnS3", "space_group": "Cmcm", "property": "effective masses", "method": {"name": "r²SCAN without spin–orbit coupling or phonons, as the bare bands' conductivity masses, averaged over each edge's carriers at 300 K", "program": "The DFT code and BoltzTraP2 26.3.1", "known_error": "In our tests against HSE06 with spin–orbit coupling, r²SCAN's mean masses were 8% off for the electrons of 12 semiconductors and 13% off for the holes of nine, which were mostly too light."}, "notes": ["A carrier's mass is the harmonic mean over directions.", "The distance to the next band is the least at one k-point, among the states within 0.1 eV of the edge.", "Spin–orbit coupling on its heavy atoms can change the masses markedly.", "Coordinates of k are in the reciprocal axes of the conventional cell."], "caution": "Some of these results are doubtful; see the notes after them.", "structure": {"cell": {"a": 3.842, "b": 14.207, "c": 10.196}, "sites": [["Au", "4c", 0, 0.3435, 0.25], ["In", "4a", 0, 0, 0], ["Sn", "4c", 0, 0.6844, 0.25], ["S", "4c", 0, 0.0548, 0.25], ["S", "8f", 0, 0.3747, 0.0248]], "relaxed_in": "r²SCAN", "starting_structure": "a calculated one from the Open Quantum Materials Database"}, "values": {"electron_mass_mₑ": 0.49, "electron_masses_by_direction_mₑ": {"along a": 0.41, "along c": 0.52, "along b": 0.56}, "electron_density_of_states_mass_mₑ": 0.91, "effective_density_of_conduction_states_at_300_K_per_cm3": 2.2e+19, "conduction_bottom_at": "Γ", "distance_to_the_next_conduction_band_eV": 0.26, "hole_mass_mₑ": 0.47, "hole_masses_by_direction_mₑ": {"along b": 0.27, "along c": 0.61, "along a": 0.99}, "hole_density_of_states_mass_mₑ": 0.85, "effective_density_of_valence_states_at_300_K_per_cm3": 2e+19, "valence_top_at": "near k = (0, 0, 0.33)", "distance_to_the_next_valence_band_eV": 0.08}, "ground_state": {"method": "r²SCAN", "program": "dft", "energy_above_hull_meV_per_atom": 23, "magnetic_order": "none"}, "notes_on_the_results": {"notes": ["With spin–orbit coupling the conduction bottom is at a point near k = (0.32, 0.92, 0), so the electrons' masses may differ from these.", "The remaining notes are on the crystal's structure and ground state.", "At its size, the gap in r²SCAN is typically 20 to 40% too narrow, by our tests, and can be under half the real one."]}, "run_times": {"this_property": ["r²SCAN single point with band energies, 2 runs (12 atoms, 96 k-points): 11 s (bands at 1 k-point) and 37 s (bands at 48 k-points) on 4 vCPUs (AMD EPYC).", "r²SCAN single point with band energies, 5 runs (12 atoms, 96 k-points): from 12 s (bands at 253 k-points) to 24 s (bands at 320 k-points) on 16 vCPUs (AMD EPYC), summing to 84 s.", "BoltzTraP2, band interpolation and Boltzmann transport (12 atoms, 4 bands, 752 irreducible k-points): 16 s on 4 vCPUs (Intel Xeon).", "Together these used 27 vCPU-minutes."]}}